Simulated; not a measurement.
{"formula": "Sc8Te3", "space_group": "C2/m", "property": "a calculation that gave no result", "of": {"calculation": "small strains"}, "method": {"name": "small strains, for the crystal as relaxed in r²SCAN", "program": "The DFT code for the ground state"}, "caution": "The crystal's structure or ground state is in some doubt; see the notes after the results.", "structure": {"cell": {"a": 29.044, "b": 3.86, "c": 22.417, "beta": 122.62}, "sites": [["Sc", "4i", 0.0073, 0, 0.4124], ["Sc", "4i", 0.0116, 0, 0.932], ["Sc", "4i", 0.0619, 0, 0.7846], ["Sc", "4i", 0.1509, 0, 0.69], ["Sc", "4i", 0.1676, 0, 0.348], ["Sc", "4i", 0.2017, 0, 0.9709], ["Sc", "4i", 0.2392, 0, 0.5424], ["Sc", "4i", 0.2773, 0, 0.8972], ["Sc", "4i", 0.288, 0, 0.3668], ["Sc", "4i", 0.3023, 0, 0.7453], ["Sc", "4i", 0.3282, 0, 0.1545], ["Sc", "4i", 0.3664, 0, 0.5627], ["Sc", "4i", 0.4077, 0, 0.0888], ["Sc", "4i", 0.426, 0, 0.9312], ["Sc", "4i", 0.4373, 0, 0.4466], ["Sc", "4i", 0.4602, 0, 0.785], ["Te", "4i", 0.0562, 0, 0.3267], ["Te", "4i", 0.1048, 0, 0.1868], ["Te", "4i", 0.1303, 0, 0.5377], ["Te", "4i", 0.1308, 0, 0.0301], ["Te", "4i", 0.2595, 0, 0.2207], ["Te", "4i", 0.4251, 0, 0.3069]], "relaxed_in": "r²SCAN", "starting_structure": "a calculated one from the Materials Project"}, "ground_state": {"method": "r²SCAN", "program": "dft", "energy_above_hull_meV_per_atom": 0, "magnetic_order": "ferrimagnetic", "kind_of_order_is_decided_in_this_method": false}, "notes_on_the_results": {"notes": ["A strained cell's calculation didn't finish.", "The remaining notes are on the crystal's structure and ground state.", "The magnetic order is undecided, since the lowest states are too close to rank with confidence. DFT often gives a metal weak moments that the real one lacks, so this one's may not be real."]}, "run_times": {"this_calculation": ["r²SCAN relaxation in a fixed cell for the elastic constants, out of memory (44 atoms, 12×12×12 k-mesh, spin-polarised): 67 s on 16 vCPUs (AMD EPYC)."]}}